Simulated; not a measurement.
{"formula": "Hf2ZrGeO8", "space_group": "I-42m", "property": "phonon spectrum", "method": {"name": "harmonic phonons by finite displacements in r²SCAN", "program": "The DFT code for the forces and phonopy 4.13 for the interpolation, with our own scripts for the force constants and sums", "known_error": "In our tests of r²SCAN on insulators without moments, the highest optical frequency at Γ, without any longitudinal shift, was typically 1.3% from the measured one (91 crystals) and the entropy at 298 K 1.2% (62), with nine in ten within about 6 and 4%, but one soft polar mode was 30% too low."}, "notes": ["The force constants are from frozen waves at 4 distinct wavevectors, on a superlattice that is at least 9 Å across.", "The LO–TO splitting is from Born charges and ε∞ found by perturbation theory with r²SCAN.", "The optical frequencies at Γ are without the shift of the longitudinal modes.", "On a superlattice under 10 Å across the displacements may be off by 5% or more, since it has few of the long waves on which they rest.", "The sums over the modes are given whether or not the crystal survives to each temperature, and leave out anharmonicity and thermal expansion.", "An instability between the calculated wavevectors could be missed, as could a weak one to a uniform strain.", "The Debye temperature is that of a Debye spectrum with the same mean frequency, and can lie far from the usual one, which rests on the sound waves.", "The dispersion's lines are in the reciprocal axes of the conventional cell, and run from Γ up to the wave that doubles the primitive cell. A point with * is interpolated, which is least sure for the lowest branches, and can make a real mode imaginary. At ζ = 0 the longitudinal modes have their shift for that direction. On a superlattice under 10 Å across, a low mode with * can be off by half or more, as one was in our test of HfVGe.", "Wavevectors q are in the reciprocal axes of the conventional cell.", "The values leave out spin–orbit coupling.", "The remaining notes are on the crystal's structure and ground state.", "The gap in r²SCAN is typically 20 to 30% too narrow, by our tests."], "structure": {"cell": {"a": 4.993, "c": 10.47}, "sites": [["Hf", "4d", 0, 0.5, 0.25], ["Zr", "2a", 0, 0, 0], ["Ge", "2b", 0, 0, 0.5], ["O", "8i", 0.1974, 0.1974, 0.1604], ["O", "8i", 0.2137, 0.2137, 0.4108]], "relaxed_in": "r²SCAN", "starting_structure": "a calculated one, made by putting other elements into a structure from the Materials Project or the Crystallography Open Database and relaxing it with the learned potential PET-OMat"}, "values": {"has_imaginary_modes": false, "highest_frequency_cm-1": 800, "optical_frequencies_at_gamma_cm-1": [88, 115, 115, 175, 190, 190, 193, 212, 212, 252, 259, 259, 286, 341, 347, 361, 383, 383, 423, 423, 482, 497, 497, 563, 567, 567, 611, 664, 721, 727, 754, 754, 768], "highest_longitudinal_frequency_at_gamma_cm-1": 795, "frequencies_at_zone_boundary_cm-1": {"q = (0, 0, 1)": [21, 21, 51, 109, 109, 160, 161, 161, 189, 204, 204, 236, 241, 241, 257, 300, 330, 350, 350, 370, 435, 435, 471, 482, 510, 510, 572, 572, 597, 648, 669, 729, 751, 756, 756, 776], "q = (1/2, 1/2, 0)": [77, 85, 109, 126, 140, 162, 171, 172, 213, 219, 225, 246, 261, 264, 278, 282, 345, 355, 372, 377, 427, 436, 461, 499, 521, 541, 558, 575, 585, 588, 643, 649, 760, 767, 778, 786], "q = (1/2, 0, 1/2)": [87, 87, 113, 117, 143, 148, 184, 188, 210, 212, 213, 252, 254, 267, 273, 278, 320, 338, 342, 367, 402, 448, 455, 485, 527, 527, 544, 576, 596, 604, 665, 707, 750, 760, 778, 800]}, "dispersion_cm-1": {"(ζ, 0, 0)": {"ζ = 0": [0, 0, 0, 88, 115, 141, 175, 190, 193, 193, 212, 235, 252, 259, 286, 296, 341, 347, 361, 383, 404, 423, 452, 482, 497, 500, 563, 567, 611, 664, 721, 723, 727, 754, 768, 795], "ζ = 1/2*": [69, 89, 108, 120, 141, 161, 182, 190, 208, 212, 214, 242, 257, 266, 270, 281, 310, 332, 341, 365, 442, 447, 454, 473, 520, 523, 547, 576, 594, 608, 663, 713, 736, 771, 778, 799], "ζ = 1": [21, 21, 51, 109, 109, 160, 161, 161, 189, 204, 204, 236, 241, 241, 257, 300, 330, 350, 350, 370, 435, 435, 471, 482, 510, 510, 572, 572, 597, 648, 669, 729, 751, 756, 756, 776]}, "(ζ, ζ, 0)": {"ζ = 0": [0, 0, 0, 88, 115, 141, 175, 190, 193, 193, 212, 235, 252, 259, 286, 296, 341, 347, 361, 383, 404, 423, 452, 482, 497, 500, 563, 567, 611, 664, 721, 723, 727, 754, 768, 795], "ζ = 1/4*": [64, 64, 83, 131, 136, 158, 167, 192, 209, 210, 221, 234, 250, 263, 278, 302, 327, 341, 344, 381, 424, 432, 453, 483, 507, 522, 555, 573, 603, 615, 682, 690, 745, 773, 774, 794], "ζ = 1/2": [77, 85, 109, 126, 140, 162, 171, 172, 213, 219, 225, 246, 261, 264, 278, 282, 345, 355, 372, 377, 427, 436, 461, 499, 521, 541, 558, 575, 585, 588, 643, 649, 760, 767, 778, 786]}, "(0, 0, ζ)": {"ζ = 0": [0, 0, 0, 88, 115, 115, 175, 190, 190, 196, 212, 212, 259, 259, 269, 341, 346, 347, 361, 383, 383, 423, 423, 497, 497, 552, 567, 567, 611, 664, 683, 721, 746, 754, 754, 768], "ζ = 1/2*": [13, 13, 66, 99, 113, 113, 177, 177, 195, 206, 206, 213, 255, 255, 256, 330, 336, 359, 359, 365, 392, 432, 432, 505, 505, 535, 569, 569, 604, 656, 675, 725, 749, 755, 755, 773], "ζ = 1": [21, 21, 51, 109, 109, 160, 161, 161, 189, 204, 204, 236, 241, 241, 257, 300, 330, 350, 350, 370, 435, 435, 471, 482, 510, 510, 572, 572, 597, 648, 669, 729, 751, 756, 756, 776]}}, "density_of_states": {"bin_width_cm-1": 50, "percent_of_modes": [1, 6, 8, 8, 12, 9, 7, 5, 6, 5, 7, 7, 3, 4, 2, 10, 0]}, "mean_frequency_cm-1": 388, "mean_frequency_by_element_cm-1": {"Hf": 156, "Zr": 229, "Ge": 295, "O": 478}, "debye_temperature_of_the_mean_frequency_K": 745, "widest_gap_cm-1": 0, "zero_point_energy_meV_per_atom": 72.2, "vibrational_free_energy_meV_per_atom": {"50 K": 72, "100 K": 71, "200 K": 62, "298 K": 47, "600 K": -35, "1000 K": -197}, "vibrational_entropy_J_per_K_mol_atoms": {"50 K": 1.2, "100 K": 4.4, "200 K": 11.7, "298 K": 18.2, "600 K": 32.8, "1000 K": 44.8}, "isochoric_heat_capacity_J_per_K_mol_atoms": {"50 K": 2.6, "100 K": 7.2, "200 K": 14.2, "298 K": 18.3, "600 K": 22.8, "1000 K": 24.1}, "isochoric_specific_heat_at_298_K_J_per_g_K": 0.339, "mean_on_site_force_constant_N_per_m": {"Hf": 376, "Zr": 333, "Ge": 521, "O": 250}, "rms_displacement_along_one_axis_at_298_K_Å": {"Hf": 0.067, "Zr": 0.063, "Ge": 0.063, "O": 0.081}, "rms_displacement_along_one_axis_at_0_K_Å": {"Hf": 0.029, "Zr": 0.032, "Ge": 0.033, "O": 0.054}, "rms_displacement_by_axis_at_298_K_Å": {"Hf": {"c": 0.069, "perpendicular to c": 0.066}, "Zr": {"c": 0.057, "perpendicular to c": 0.066}, "Ge": {"c": 0.063, "perpendicular to c": 0.063}, "O": {"c": 0.074, "perpendicular to c": 0.084}}}, "ground_state": {"method": "r²SCAN", "program": "dft", "energy_above_hull_meV_per_atom": 11, "magnetic_order": "none"}, "notes_on_the_results": {"notes": ["The zone's boundary is listed only where a wave doubles the cell. The softest mode there has 58% of its kinetic energy on Hf, 20% on O, 12% on Zr and 10% on Ge, and moves the atoms mostly perpendicular to c. O moves furthest.", "The spectrum has no gap wider than 6 cm⁻¹."]}, "run_times": {"this_property": ["r²SCAN single point, 21 runs: from 8 s (12 atoms, 128 k-points) to 61 s (24 atoms, 64 k-points) on 4 vCPUs, summing to 8.9 min.", "r²SCAN single point, 30 runs (24 atoms, 64 k-points): 13 to 20 s each on 16 vCPUs (AMD EPYC), summing to 8.0 min.", "r²SCAN DFPT permittivity and Born charges with their ground state (12 atoms, 75 k-points, further k-points of its own for the field's response): 5 s on 16 vCPUs (AMD EPYC).", "phonopy, phonon spectrum and thermal properties from given force constants (12 atoms): 4 s on 4 vCPUs (AMD EPYC).", "phonopy, phonon density of states from given force constants (12 atoms): 2 s on 4 vCPUs (AMD EPYC).", "phonopy, phonon dispersion from given force constants (12 atoms): 2 s on 4 vCPUs (AMD EPYC).", "Together these used 2.8 vCPU-hours."]}}